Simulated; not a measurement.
{"formula": "Cu2AlBS4", "space_group": "I-4", "property": "point defect", "of": {"defect": "N on S's site"}, "method": {"name": "HSE06 supercell at one k-point, with the atoms held where r²SCAN left them after a search in PBEsol, and corrected for its size", "program": "VASP 6.6.1, with our DFT code for the band gap and the permittivities, and pydefect 0.10.1 for the correction", "known_error": "Only two deep acceptors' levels were checked, which were 0.06 and 0.13 eV deeper than measured."}, "notes": ["Charges from +1 to −1 were calculated, in a supercell of 48 atoms whose images lie 9.5 Å apart. There, at one mean-value k-point, away from Γ, VASP relaxed nine defect structures with PBEsol, and then, with r²SCAN, the best at each charge that the defect held. A relaxation stops, often at its first step in the second functional, once it is predicted to gain under 4 meV more in the first or 8 meV in the second, and that gain is counted. One that runs out of steps may have up to 50 meV left. The size correction (after Kumagai and Oba) uses a static permittivity of 8.5.", "Only the nearest neighbours are listed, so longer bonds may be left out.", "The remaining notes are on the crystal's structure and ground state.", "r²SCAN puts Cu's and Ag's filled d levels too high, so such a compound's gap is typically 0.6 to 1.1 eV too narrow, and can close."], "caution": "Some of these results are doubtful; see the notes after them.", "values": {"host_band_gap_eV": 3.0, "stable_charges": [0, -1], "transition_levels": [{"charges": "0/-1", "above_valence_band_eV": 0.51, "below_conduction_band_eV": 2.49}]}, "structure": {"cell": {"a": 5.122, "c": 9.85}, "sites": [["Cu", "2a", 0, 0, 0], ["Cu", "2c", 0, 0.5, 0.25], ["Al", "2b", 0, 0, 0.5], ["B", "2d", 0, 0.5, 0.75], ["S", "8g", 0.2192, 0.2794, 0.6362]], "relaxed_in": "r²SCAN", "starting_structure": "a calculated one, made by putting other elements into a structure from the Materials Project or the Crystallography Open Database and relaxing it with the learned potential PET-OMat"}, "ground_state": {"method": "r²SCAN", "program": "our DFT code", "energy_above_hull_meV_per_atom": 12, "magnetic_order": "none"}, "notes_on_the_results": {"notes": ["VASP then ran HSE06 on three of the defect's structures and on the perfect cell, with the atoms held. Those are the states that were stable in r²SCAN or might become so, and the hybrid hasn't tested any other charge. The valence-band top is the perfect cell's highest level, moved by r²SCAN's step from its k-point to the true top, and the gap of 3.0 eV is HSE06's by our DFT code.", "As the Fermi level rises through the gap, the defect's charge goes from 0 to −1. (0/−1) lies 0.51 eV above the valence-band top and 2.49 eV below the conduction-band bottom. No positive state was found to be stable in the gap.", "Counting from the valence-band top, the study from r²SCAN's energies, in the same gap, has (0/−1) at 0.92 eV. Not all of that study's levels are settled.", "At a charge of −1, it has 1 B at 1.46 Å, 1 Al at 1.84 Å and 2 Cu at 2.01 to 2.06 Å, where S had 1 B at 1.95 Å, 1 Al at 2.26 Å and 2 Cu at 2.27 to 2.32 Å. At a charge of 0, with one unpaired electron and 72% of the atoms' spin on two Cu and one N, it has 1 B at 1.50 Å, 1 Al at 1.88 Å and 2 Cu at 1.98 to 2.01 Å, where S had 1 B at 1.95 Å, 1 Al at 2.26 Å and 2 Cu at 2.27 to 2.32 Å, and lies 0.3 Å off the site.", "HSE06 often makes so wide a gap too narrow, by a few tenths of an eV or, in the widest, by over 2 eV, so levels may lie further from one edge or both than is given, and one just inside the true gap may be missed."]}, "run_times": {"this_property": ["Our DFT code, r²SCAN single point (8 atoms, 75 k-points): 6 s on 4 vCPUs (AMD EPYC).", "Our DFT code, HSE06 single point with band energies (8 atoms, 75 k-points, bands at 4 k-points): 32 s on 16 vCPUs (AMD EPYC).", "Our DFT code, r²SCAN single point with band energies (8 atoms, 128 k-points, bands at 4 k-points): 6 s on 4 vCPUs (AMD EPYC).", "Our DFT code, r²SCAN DFPT Γ-point phonons, permittivity and Born charges with their ground state (8 atoms, 128 k-points, further k-points of its own for the field's response): 17 s on 16 vCPUs (AMD EPYC).", "pydefect, finite-size charge corrections, 16 runs: 2 to 3 s each on 4 vCPUs (AMD EPYC), summing to 37 s.", "Its runs, timed or not, include those on the perfect crystal, and the semilocal search for the defect's structures."]}}